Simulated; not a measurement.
{"formula": "ScCu4Zn4", "space_group": "I4/mmm", "property": "orbital make-up of the electronic states", "method": {"name": "r²SCAN, with Löwdin's projections of the states", "program": "our DFT code", "known_error": "In our tests on 61 crystals, our DFT code and VASP agreed within 0.05 eV on a centre and 1 point on a share nine times in ten, but another choice of orbitals often changes a share by 10 to 60% of itself, and typically moves a centre by 0.1 eV, or by 0.3 for an early metal's d and 0.7 for a metal's p."}, "notes": ["Our DFT code projects the states on free atoms' orbitals, made orthogonal by Löwdin's method, and our own script averages over energy, so counts and shares are approximate.", "A shell's centre is the mean energy of the middle 80% of its filled states, over all its element's atoms, and its marks are the means around their 10% and 90% points. Its count includes its share of the bonds, so a formally empty shell has one too.", "In our tests against measurement (in arXiv:1505.05245 and arXiv:2007.11150), r²SCAN put the d states of Zn and Cd 1.6 to 3.2 eV too high.", "Energies are from the Fermi level, and states are counted down to −12 eV, or −17 for Sc 3d and Zn 3d. A shell may have gaps between its marks, so its centre is a mean and needn't be a level. Weight in a distant band can pull a mark far out, and the centre too.", "Densities of states are of both spins, and are converged to about 5%, except beside narrow peaks and in dips. Those at the Fermi level are averaged over about 0.1 eV, so beside a steep edge they take in its tail.", "The d shell of Sc is wide enough to take in part of the neighbours' states, so its weight in the filled states and at the Fermi level can be too high."], "caution": "Some of these results are doubtful; see the notes after them.", "values": {"filled_shells": {"Sc 3d": {"electrons_per_atom": 2.2, "centre_eV": -2.09, "lower_mark_eV": -5.3, "upper_mark_eV": -0.2}, "Cu 3d": {"electrons_per_atom": 9.8, "centre_eV": -3.3, "lower_mark_eV": -4.3, "upper_mark_eV": -2.5}, "Zn 3d": {"electrons_per_atom": 10.0, "centre_eV": -7.65, "lower_mark_eV": -8.1, "upper_mark_eV": -7.2}}, "states_at_the_fermi_level_per_eV_per_atom": 0.35, "mean_states_per_eV_per_atom_in_ranges_from_the_fermi_level": {"−1.5 to 0 eV": 0.37, "−0.3 to 0 eV": 0.39, "0 to 0.3 eV": 0.31, "0 to 1.5 eV": 0.33}, "shares_at_the_fermi_level_percent": {"Sc 3d": 33, "Cu 3d": 11, "Zn 3d": 1, "the rest": 55}, "states_at_the_fermi_level_per_eV_per_atom_of_its_element": {"Sc 3d": 1.04, "Cu 3d": 0.083, "Zn 3d": 0.009}}, "structure": {"cell": {"a": 8.469, "c": 3.432}, "sites": [["Sc", "2a", 0, 0, 0], ["Cu", "8h", 0.3257, 0.3257, 0], ["Zn", "8i", 0.33, 0, 0]], "relaxed_in": "r²SCAN", "starting_structure": "a calculated one from the Alexandria database"}, "ground_state": {"method": "r²SCAN", "program": "our DFT code", "energy_above_hull_meV_per_atom": 110, "magnetic_order": "none"}, "notes_on_the_results": {"notes": ["Within 1.5 eV of the Fermi level the density of states, per eV and atom and averaged over about 0.1 eV, is highest (0.42) at +1.05 eV. Within 1.5 eV of the Fermi level it is lowest (0.27) at +0.50 eV.", "The rest of the states lies in shells that aren't named, such as most elements' outer s, or in no orbital, as between the atoms. At the Fermi level it is so large that the named shells are a poor description. Most metals' empty p shells aren't projected on, so their neighbours' counts and shares take in part of that weight."]}, "run_times": {"this_property": ["Our DFT code, r²SCAN single point with density of states (9 atoms, 11×11×11 k-mesh, 21×21×21 k-mesh for the density of states): 31 s on 16 vCPUs (AMD EPYC)."]}}